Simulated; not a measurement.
{"formula": "HgZn3S4", "space_group": "Pmn2_1", "property": "Pockels effect", "method": {"name": "r²SCAN perturbation theory for χ⁽²⁾, the Raman tensors, the Born charges and the vibrations at Γ, in a clamped cell at 0 K and at low optical frequency", "program": "The DFT code, with our own scripts for combining those by Veithen, Gonze and Ghosez's formula", "known_error": "In our tests on ten bulk crystals with gaps over 1.5 eV in r²SCAN, a main entry was typically 16% from the measured one and 0.6 to 1.3 times it, but three or four times off against films of AlN and GaN, and other entries were rougher."}, "notes": ["r is in Voigt's notation, with x, y and z along a, b and c. Symmetry gives the entries that aren't listed, and all change sign in the inverted crystal.", "Each largest value is over all polarisations of the light and directions of the field. The field's sense, which isn't given, is the one that makes r positive, and its parts' signs follow that.", "A field E changes the refractive index n by −n³rE/2.", "The tests that give the known error had no compound of Hg.", "The values leave out spin–orbit coupling.", "The remaining notes are on the crystal's structure and ground state.", "The gap in r²SCAN is typically 20 to 30% too narrow, by our tests."], "structure": {"cell": {"a": 7.788, "b": 6.739, "c": 6.4}, "sites": [["Hg", "2a", 0, 0.1646, 0], ["Zn", "2a", 0, 0.8254, 0.495], ["Zn", "4b", 0.2494, 0.3358, 0.4933], ["S", "2a", 0, 0.1605, 0.3981], ["S", "2a", 0, 0.8086, 0.86], ["S", "4b", 0.2352, 0.657, 0.3584]], "relaxed_in": "r²SCAN", "starting_structure": "a calculated one from the Alexandria database"}, "values": {"largest_r_pm_per_V": 3.93, "largest_n3r_pm_per_V": 59.5, "largest_n3r_over_the_permittivity_along_the_field_pm_per_V": 5.48, "of_the_largest_r": {"light_polarised": "along c", "field": "along c", "electrons_part_pm_per_V": 2.33, "ions_part_pm_per_V": 1.6, "clamped_permittivity_along_the_field": 10.9, "vibrations_that_give_most": [{"frequency_cm-1": 64, "part_pm_per_V": 0.88, "kinetic_energy": "53% on Hg, 34% on Zn and 12% on S"}, {"frequency_cm-1": 245, "part_pm_per_V": 0.39, "kinetic_energy": "73% on S and 24% on Zn"}]}, "r_pm_per_V": {"r33": -3.93, "r13": 2.22, "r51": 2.03, "r23": 1.94, "r42": 1.8}, "electrons_parts_pm_per_V": {"r33": -2.33, "r13": 1.13, "r51": 1.1, "r23": 1.0, "r42": 0.97}, "ions_parts_pm_per_V": {"r33": -1.6, "r13": 1.09, "r51": 0.92, "r23": 0.94, "r42": 0.83}, "refractive_indices_for_light_polarised": {"along a": 2.45, "along b": 2.433, "along c": 2.473}}, "ground_state": {"method": "r²SCAN", "program": "dft", "energy_above_hull_meV_per_atom": 16, "magnetic_order": "none"}, "notes_on_the_results": {"notes": ["The electrons' response keeps r²SCAN's own gap, which is about 1.8 eV on its k-mesh, though a mesh can miss the band edges. The cell is clamped, as above its acoustic resonances, so the part that a piezoelectric strain adds is left out.", "The product n³r is largest for about the same light and field as r.", "The ratio of n³r to the clamped permittivity along the field is largest for about the same light and field as r."]}, "run_times": {"this_property": ["r²SCAN DFPT Raman tensors and χ⁽²⁾ with their ground state (16 atoms, 48 k-points, 252-point k-mesh for the density and further k-points of its own for the field's response): 4.8 min on 16 vCPUs (AMD EPYC).", "r²SCAN DFPT Γ-point phonons, permittivity and Born charges with their ground state (16 atoms, 48 k-points, further k-points of its own for the field's response): 1.8 min on 16 vCPUs (AMD EPYC).", "Together these used 1.7 vCPU-hours."]}}